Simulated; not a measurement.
{"formula": "Sc(H2PO4)3", "space_group": "R3c", "property": "piezoelectric response", "method": {"name": "r²SCAN, from the Berry phases and stresses of strained cells, the Born charges and the vibrations at Γ, at 0 K", "program": "dft", "known_error": "In our tests of r²SCAN on three crystals like wurtzite, d₃₃ was 2 to 20% from the measured one, and a soft crystal's coefficients, or those whose electrons' and atoms' parts largely cancel, can be much further off."}, "notes": ["The H nuclei's zero-point motion is left out, and can change the response greatly where a hydrogen bond is short or a group of atoms turns easily.", "The coefficients are the independent ones of one domain, in Voigt's notation, with x along a and y in the plane of a and b. e is for a held strain, and d for a free crystal. Both change sign in the inverted crystal.", "The remaining notes are on the crystal's structure and ground state.", "The gap in r²SCAN is typically 20 to 30% too narrow, by our tests."], "caution": "Some of these results are doubtful; see the notes after them.", "structure": {"cell": {"a": 8.3, "c": 26.02}, "sites": [["Sc", "6a", 0, 0, -0.0006], ["H", "18b", -0.0162, 0.4967, 0.019], ["H", "18b", 0.0526, 0.2615, 0.7622], ["P", "18b", 0.0105, 0.3314, 0.5836], ["O", "18b", 0.0327, 0.5022, 0.9498], ["O", "18b", 0.0541, 0.2285, 0.544], ["O", "18b", 0.1604, 0.4371, 0.622], ["O", "18b", 0.1798, 0.3813, 0.8889]], "relaxed_in": "r²SCAN", "starting_structure": "a calculated one from the Materials Project"}, "values": {"largest_longitudinal_e_C_per_m2": 0.49, "largest_longitudinal_d_pC_per_N": 7.7, "largest_shear_d_pC_per_N": 8.8, "size_of_hydrostatic_d_pC_per_N": 1.7, "largest_longitudinal_g_mV_m_per_N": 162, "largest_thickness_coupling_k2_percent": 5.3, "largest_shear_thickness_coupling_k2_percent": 3.0, "largest_clamped_film_e31f_C_per_m2": 0.21, "largest_harvesting_figure_GPa": 0.93, "e_C_per_m2": {"e15": 0.14, "e22": -0.06, "e31": 0.01, "e33": 0.49}, "d_pC_per_N": {"d15": 4.0, "d22": -1.8, "d31": -3.0, "d33": 7.7}, "elastic_constants_GPa": {"C11": 71.5, "C12": 32.1, "C13": 42.0, "C33": 96.2, "C44": 38.6, "C14": -2.9}}, "ground_state": {"method": "r²SCAN", "program": "dft", "energy_above_hull_meV_per_atom": 0, "magnetic_order": "none"}, "notes_on_the_results": {"notes": ["The longitudinal e is largest in size along c, at +0.49 C/m². Of that, +0.09 comes from the electrons with the atoms held, and +0.40 from the atoms' shifts.", "A plate's most nearly longitudinal thickness vibration has a coupling k² of up to 5.3%, with the plate's normal along c. Along it, the static permittivity with the cell held is 4.9, and the stiffness against stretching is 96 GPa. A shear thickness vibration's k² is up to 3.0%, with the normal along (x, y, z) = (0.00, 0.71, 0.70). Its motion is along (x, y, z) = (0.00, 0.75, −0.66), with an e of 0.17 C/m² in size and a stiffness at zero field of 20.6 GPa. The static permittivity along that normal is 5.1.", "In a film that its substrate holds in the plane, the transverse coefficient e₃₁,f, which is the charge on its faces for a stretch in the plane, is up to 0.21 C/m² in size, with the film's normal along (x, y, z) = (0.00, −0.25, 0.97). With that normal, e₃₁,f is −0.21 C/m² for a stretch along (x, y, z) = (1.00, 0.00, 0.00), against −0.18 for one across that. Of the −0.21, −0.01 comes from the electrons with the atoms held, and −0.20 from the atoms' shifts. The harvesting figure e₃₁,f²/ε is up to 0.93 GPa, with the normal along (x, y, z) = (0.00, −0.24, 0.97), where the film's relative permittivity is 5.2.", "In size, the largest longitudinal d is 7.7 pC/N, along c. The largest voltage coefficient g of a plate with electrodes on its faces, which is d over the free crystal's permittivity, both along its normal, is 162 mV m/N, along c. The largest shear coefficient of any cut is 8.8 pC/N in size, with the field along (x, y, z) = (0.00, 0.69, 0.72), and the shear in a plane that contains the field. The hydrostatic coefficient, which is the polarisation that an equal pressure on all sides gives, is 1.7 pC/N in size. For a field along the polar axis, in whichever sense gives the larger result, the least of the three principal strain coefficients is −3.0 pC/N.", "Without the outer atoms of its molecular groups or complex anions, the crystal is within 0.2 Å of having an inversion centre. So the effect rests on the orientation that those have here."]}, "run_times": {"this_property": ["r²SCAN DFPT Γ-point phonons, permittivity and Born charges with their ground state (44 atoms, 25 k-points, further k-points of its own for the field's response): 2.1 min on 16 vCPUs (Intel Xeon).", "r²SCAN single point with Berry-phase polarisation (44 atoms, 3×3×3 k-mesh): 34 s on 4 vCPUs (Intel Xeon).", "r²SCAN single point with Berry-phase polarisation, 4 runs (44 atoms, 3×3×3 k-mesh): 13 to 20 s each on 16 vCPUs (Intel Xeon), summing to 69 s.", "Together these used 54 vCPU-minutes."]}}